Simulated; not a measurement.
{"formula": "Al2Te5", "space_group": "C2/m", "property": "pair of antisites", "of": {"defect": "Al and Te on each other's sites", "charge": 0}, "method": {"name": "r²SCAN+rVV10 supercell, relaxed in a fixed cell", "program": "dft", "known_error": "It wasn't checked against measurement; in our tests larger cells changed it by up to 0.52 eV, and may change it by more where the two atoms aren't neighbours or leave their sites."}, "notes": ["Two nearby atoms of unlike elements, from among Al and Te, were exchanged in a supercell of 63 atoms that repeats every 11.1 Å, and all atoms were relaxed in the fixed cell.", "Only the neutral defect was calculated, though in a crystal with a gap a charged one may cost less.", "An element's sites are numbered in the order in which the structure lists them.", "The values leave out spin–orbit coupling.", "The remaining notes are on the crystal's structure and ground state.", "Without spin–orbit coupling, a narrow gap in r²SCAN+rVV10 of a compound of Sb, Te, Hg or Tl can be too wide as well as too narrow."], "structure": {"cell": {"a": 13.705, "b": 4.168, "c": 9.945, "beta": 126.79}, "sites": [["Al", "4i", 0.3726, 0, 0.5972], ["Te", "2a", 0, 0, 0], ["Te", "4i", 0.182, 0, 0.607], ["Te", "4i", 0.4116, 0, 0.1242]], "relaxed_in": "r²SCAN+rVV10", "starting_structure": "a calculated one from the Materials Project"}, "values": {"energy_to_exchange_two_nearby_atoms_eV": 2.11}, "ground_state": {"method": "r²SCAN+rVV10", "program": "dft", "energy_above_hull_meV_per_atom": 0, "magnetic_order": "none"}, "notes_on_the_results": {"notes": ["The cheapest pair that stays exchanged is Al–Te1 (3.88 Å), whose exchange takes 2.11 eV.", "The mean distance to the atoms that were nearest to each site goes from 2.65 to 3.16 Å with Te on Al's site (4 Te, which end at 2.83 to 3.84 Å) and from 3.02 to 2.73 Å with Al on Te1's site (4 Te, which end at 2.63 to 2.79 Å). Those atoms are each site's nearest before the swap, and needn't be so afterwards. In all, 2 Te move by 0.7 to 0.9 Å.", "The crystal's gap in r²SCAN+rVV10 is 1.17 eV, and the swap leaves no level deep in it, and no free electrons or holes.", "A learned potential (PET-OMat) gave DFT its first guesses, and found no other low minimum by pushing the atoms around this pair, leaving aside any in which it goes back. Also relaxed: Al–Te3 (5.04 Å), 1.19 eV higher; Al–Te3 (5.55 Å), 1.21 eV higher; Al–Te3 (4.90 Å), 1.99 eV higher; Al–Te3 (4.94 Å), 2.11 eV higher. Al–Te3 (2.57 Å) and Al–Te2 (2.68 Å) don't count, since on relaxing one of the two atoms goes back to its own site. But the exchange of Al–Te3 (2.57 Å) then leaves another defect, with an atom of Al 4.1 Å from the nearest Al site. That takes only about 1.4 eV, on the relaxation's k-points and with no further check, so the crystal may disorder more easily than its swap suggests. Al–Te3 (5.04 Å), which is much dearer, fails a check, so its own energy is unsure. Of the 30 atoms over 5.5 Å away, it moves 2 by more than the 0.5 Å that is allowed. The largest such move is Te's 0.62 Å, so the supercell may be too small for it, or the crystal unstable. A further pair was relaxed only with that potential, which puts Al–Te2 (2.67 Å) higher, though it can misrank them."]}, "run_times": {"this_property": ["The learned potential PET-OMat, relaxations of a supercell with an antisite pair, 2 runs (63 atoms, 4 defect positions): 58 to 87 s each on 16 vCPUs (AMD EPYC).", "r²SCAN+rVV10 relaxation in a fixed cell, 10 runs (63 atoms, 6 k-points): from 47 s (6 steps) to 4.4 min (28 steps) on 16 vCPUs (AMD EPYC), summing to 19 min.", "r²SCAN+rVV10 single point, 19 runs (63 atoms): from 33 s (9 k-points) to 68 s (6 k-points, spin-polarised) on 16 vCPUs (AMD EPYC), summing to 17 min.", "r²SCAN+rVV10 single point, 2 runs (7 atoms): 10 s (54 k-points) and 11 s (81 k-points) on 4 vCPUs (AMD EPYC).", "Together these used 10 vCPU-hours.", "Its runs, timed or not, include those on the perfect crystal."]}}